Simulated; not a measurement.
{"material": "Mo(110) on BaO-ended BaZrO₃(001) (cubic perovskite structure)", "family": "metal films on oxides and halides", "design": {"metal": "Mo(110)", "substrate": "BaZrO3(001):BaO"}, "interface": "Mo(110) on BaO-ended BaZrO₃(001) (cubic perovskite structure)", "metal_structure": "bcc", "model": "A clean film on a clean face, at 0 K. It is strained to a common cell with at least six of its atoms to a layer, and never to a smaller one or a multiple of that, even where the two lattices match, so it usually meets the face at many different sites. The work of adhesion is the work to part them, or twice the metal's surface energy if that is less. The contact angle follows from it by the Young–Dupré equation.", "method": "r²SCAN+rVV10 with PAW at 450 eV, in the DFT code. The learned potential PET-MAD searched for the face's reconstruction and the film's placing, and DFT relaxed the lowest that it found, with the ceramic's lower half held and the film's outer layers rigid. There is no dipole correction. Each material's crystal and surface energy, and an insulator's band edges, were calculated once beforehand, and aren't among this design's timed runs.", "check_against_measurements": {"summary": "The work of adhesion was compared with published wetting, mostly read at second hand (Harding 1970, Ogino 1973, Li 1992, Gladkikh 2015, and others). Nearly all is of liquid drops, whose works were divided by 0.78, the median ratio of the liquids' measured tensions to the calculated surface energies. On 46 pairs, changes were 0.73 J/m² off, against 0.84 for predicting none, but changes of substrate alone were no better than predicting none, and Fe, Co and Ni on silica came out about 1 J/m² too low. So the least change is supported only for a change of metal. A single contact angle, fitted to all pairs, does better, at 0.60. Pairs that reacted in the laboratory were left out, though some are allowed here, such as Ti on MgO. The angle was not scored, and the height and the barrier are unchecked. Three pairs that were found later, on Y₂O₃ and BaTiO₃, were missed by 0.4 to 0.6 J/m², and leave those figures nearly as they are. Only 16 of the listed crystals were compared, so the rest are unchecked, as are films of Sb, Bi and compounds.", "properties": {"work of adhesion": {"bar": "missed, with an error in a change of 0.73 J/m² where at most 0.45 was allowed, and 73% of signs right where 80% were needed", "least_change_taken_as_resolved": "0.8 J/m²"}}, "failed": {"a work of adhesion's change between two substrates": "an error in a change of 0.68 J/m², against a bar of 0.45 and 0.60 for predicting no change"}}, "caution": "Some of these results are doubtful; see the notes after them.", "work_of_adhesion_J_per_m2": 0.89, "work_to_part_J_per_m2": 0.89, "work_to_part_before_sides_relax_J_per_m2": 1.9, "work_to_part_by_PET_MAD_J_per_m2": 0.61, "given_back_as_sides_relax_J_per_m2": {"film": 0.45, "ceramic": 0.56}, "contact_angle_degrees": 137, "metal_surface_energy_J_per_m2": 3.37, "ceramic_surface_energy_mean_of_both_faces_J_per_m2": 1.36, "first_layer_above_highest_ceramic_atom_angstrom": 2.45, "first_layer_to_nearest_ceramic_atom": {"Mo–Ba": {"least_angstrom": 3.31, "mean_angstrom": 3.66, "film_atoms": 15, "film_atoms_near_the_least": 7, "near_means_within_angstrom": 0.35}, "Mo–O": {"least_angstrom": 1.88, "mean_angstrom": 3.43, "film_atoms": 15, "film_atoms_near_the_least": 2, "near_means_within_angstrom": 0.35}, "Mo–Zr": {"least_angstrom": 4.7, "mean_angstrom": 5.5, "film_atoms": 15, "film_atoms_near_the_least": 2, "near_means_within_angstrom": 0.35}}, "in_the_top_angstrom_of_a_cell_of_the_bare_face": "1 O and 1 Ba", "area_angstrom2": 105.5, "film_principal_strains": [0.0333, -0.0258], "angle_as_laid_between_film_shortest_in_plane_bond_and_face_shortest_repeat_degrees": 18.4, "k_mesh": [3, 2, 1], "electron_barrier_with_HSE06_edges_eV": 1.31, "ceramic_HSE06_gap_on_its_mesh_eV": 4.71, "barrier_range_over_the_middle_atoms_eV": 1.46, "barrier_definition": "The bulk's HSE06 conduction edge, lined up on the electrostatic potential at the slab's middle atoms, less the slab's r²SCAN+rVV10 Fermi level. The range is the span of those atoms' line-ups. That span is between single sites of a thin, relaxed slab, and isn't the mean's error. In 173 test designs the innermost atoms alone moved the mean by at most about 0.25 eV.", "bulk_HSE06_and_r2SCAN_edges_seconds_on_16_CPUs": 10, "structure_relaxed_by_PET_MAD": {"cell_angstrom": [[-8.387, 0.0, 0.0], [-4.193, -12.58, 0.0], [0.0, 0.0, 27.1]], "elements": ["Ba", "Ba", "Ba", "Ba", "Ba", "Ba", "O", "O", "O", "O", "O", "O", "Zr", "Zr", "Zr", "Zr", "Zr", "Zr", "O", "O", "O", "O", "O", "O", "O", "O", "O", "O", "O", "O", "Ba", "Ba", "Ba", "Ba", "Ba", "Ba", "O", "O", "O", "O", "O", "O", "Zr", "Zr", "Zr", "Zr", "Zr", "Zr", "O", "O", "O", "O", "O", "O", "O", "O", "O", "O", "O", "O", "Mo", "Mo", "Mo", "Mo", "Mo", "Mo", "Mo", "Mo", "Mo", "Mo", "Mo", "Mo", "Mo", "Mo", "Mo", "Mo", "Mo", "Mo", "Mo", "Mo", "Mo", "Mo", "Mo", "Mo", "Mo", "Mo", "Mo", "Mo", "Mo", "Mo", "Mo", "Mo", "Mo", "Mo", "Mo", "Mo", "Mo", "Mo", "Mo", "Mo", "Mo", "Mo", "Mo", "Mo", "Mo", "Mo", "Mo", "Mo", "Mo", "Mo", "Mo", "Mo", "Mo", "Mo", "Mo", "Mo", "Mo", "Mo", "Mo", "Mo"], "positions_angstrom": [[-8.469, -8.308, 11.704], [-8.44, -4.256, 11.692], [-4.112, -8.291, 11.709], [-4.173, -4.3, 11.697], [-8.411, -12.593, 11.736], [-4.213, -12.603, 11.664], [-6.269, -10.916, 12.496], [-6.251, -6.225, 11.661], [-10.4, -10.432, 11.681], [-10.516, -6.293, 11.646], [-2.047, -2.087, 11.683], [-6.432, -1.914, 12.434], [-6.291, -10.492, 9.504], [-6.293, -6.297, 9.709], [-10.479, -10.472, 9.736], [-2.102, -6.287, 9.639], [-2.11, -2.109, 9.736], [-6.3, -2.098, 9.506], [-8.33, -10.504, 9.717], [-8.384, -6.3, 9.613], [-4.238, -10.498, 9.758], [-4.201, -6.302, 9.579], [-4.249, -2.083, 9.763], [-8.344, -2.083, 9.702], [-6.291, -8.454, 9.804], [-6.297, -4.134, 9.733], [-10.485, -8.397, 9.596], [-2.102, -4.181, 9.604], [-2.101, 0.041, 9.682], [-6.291, -0.042, 9.711], [-8.387, -8.387, 7.491], [-8.387, -4.193, 7.491], [-4.193, -8.387, 7.491], [-4.193, -4.193, 7.491], [-4.193, 0.0, 7.491], [0.0, 0.0, 7.491], [-6.29, -10.483, 7.491], [-6.29, -6.29, 7.491], [-10.483, -10.483, 7.491], [-2.097, -6.29, 7.491], [-2.097, -2.097, 7.491], [-6.29, -2.097, 7.491], [-6.29, -10.483, 5.516], [-6.29, -6.29, 5.516], [-10.483, -10.483, 5.516], [-10.483, -6.29, 5.516], [-2.096, -2.096, 5.516], [-6.29, -2.096, 5.516], [-8.387, -10.483, 5.502], [-8.387, -6.29, 5.502], [-4.194, -10.483, 5.502], [-4.194, -6.29, 5.502], [-4.194, -2.097, 5.502], [-8.387, -2.097, 5.502], [-6.29, -8.387, 5.5], [-6.29, -4.193, 5.5], [-10.483, -8.387, 5.5], [-2.097, -4.193, 5.5], [-2.097, -0.0, 5.5], [-6.29, -0.0, 5.5], [-12.933, -16.093, 15.058], [-15.175, -17.801, 14.996], [-17.402, -19.462, 15.045], [-11.56, -11.937, 15.014], [-13.726, -13.573, 15.0], [-16.046, -15.256, 15.035], [-18.267, -16.915, 15.01], [-12.078, -18.603, 15.039], [-14.304, -20.273, 15.027], [-12.362, -9.43, 15.051], [-14.599, -10.968, 14.342], [-16.842, -12.747, 15.078], [-10.668, -14.486, 14.287], [-15.412, -8.576, 15.029], [-9.257, -10.248, 15.018], [-11.357, -16.468, 17.115], [-13.631, -18.192, 17.156], [-15.849, -19.885, 17.15], [-10.008, -12.387, 17.11], [-12.226, -14.005, 17.132], [-14.462, -15.68, 17.148], [-16.687, -17.363, 17.161], [-18.931, -19.037, 17.151], [-8.596, -8.138, 17.159], [-10.82, -9.825, 17.149], [-13.061, -11.504, 17.138], [-15.27, -13.112, 17.105], [-17.532, -14.85, 17.133], [-13.927, -9.034, 17.113], [-16.137, -10.651, 17.132], [-12.921, -16.105, 19.377], [-15.157, -17.782, 19.377], [-17.393, -19.46, 19.377], [-11.523, -11.912, 19.377], [-13.759, -13.589, 19.377], [-15.996, -15.266, 19.377], [-18.232, -16.944, 19.377], [-12.082, -18.621, 19.377], [-14.318, -20.298, 19.377], [-12.362, -9.396, 19.377], [-14.598, -11.073, 19.377], [-16.834, -12.75, 19.377], [-10.684, -14.428, 19.377], [-15.436, -8.557, 19.377], [-9.286, -10.234, 19.377], [-11.383, -16.524, 21.6], [-13.619, -18.202, 21.6], [-15.856, -19.879, 21.6], [-9.985, -12.331, 21.6], [-12.222, -14.008, 21.6], [-14.458, -15.686, 21.6], [-16.694, -17.363, 21.6], [-18.931, -19.04, 21.6], [-8.588, -8.138, 21.6], [-10.824, -9.815, 21.6], [-13.06, -11.492, 21.6], [-15.297, -13.17, 21.6], [-17.533, -14.847, 21.6], [-13.899, -8.976, 21.6], [-16.135, -10.654, 21.6]]}, "structure_relaxed_by_DFT": {"cell_angstrom": [[-8.387, 0.0, 0.0], [-4.193, -12.58, 0.0], [0.0, 0.0, 27.1]], "elements": ["Ba", "Ba", "Ba", "Ba", "Ba", "Ba", "O", "O", "O", "O", "O", "O", "Zr", "Zr", "Zr", "Zr", "Zr", "Zr", "O", "O", "O", "O", "O", "O", "O", "O", "O", "O", "O", "O", "Ba", "Ba", "Ba", "Ba", "Ba", "Ba", "O", "O", "O", "O", "O", "O", "Zr", "Zr", "Zr", "Zr", "Zr", "Zr", "O", "O", "O", "O", "O", "O", "O", "O", "O", "O", "O", "O", "Mo", "Mo", "Mo", "Mo", "Mo", "Mo", "Mo", "Mo", "Mo", "Mo", "Mo", "Mo", "Mo", "Mo", "Mo", "Mo", "Mo", "Mo", "Mo", "Mo", "Mo", "Mo", "Mo", "Mo", "Mo", "Mo", "Mo", "Mo", "Mo", "Mo", "Mo", "Mo", "Mo", "Mo", "Mo", "Mo", "Mo", "Mo", "Mo", "Mo", "Mo", "Mo", "Mo", "Mo", "Mo", "Mo", "Mo", "Mo", "Mo", "Mo", "Mo", "Mo", "Mo", "Mo", "Mo", "Mo", "Mo", "Mo", "Mo", "Mo"], "positions_angstrom": [[-8.461, -8.327, 11.666], [-8.472, -4.239, 11.674], [-4.107, -8.306, 11.678], [-4.175, -4.289, 11.658], [-8.402, -12.597, 11.694], [-4.221, -12.614, 11.63], [-6.267, -10.917, 12.436], [-6.217, -6.248, 11.662], [-10.362, -10.41, 11.66], [-10.526, -6.313, 11.641], [-2.057, -2.076, 11.652], [-6.422, -1.93, 12.328], [-6.289, -10.496, 9.513], [-6.291, -6.296, 9.707], [-10.475, -10.474, 9.717], [-2.102, -6.293, 9.631], [-2.113, -2.111, 9.706], [-6.304, -2.099, 9.527], [-8.33, -10.513, 9.68], [-8.382, -6.286, 9.611], [-4.23, -10.489, 9.745], [-4.2, -6.31, 9.555], [-4.247, -2.082, 9.724], [-8.354, -2.097, 9.669], [-6.302, -8.451, 9.777], [-6.29, -4.142, 9.722], [-10.47, -8.398, 9.567], [-2.114, -4.187, 9.596], [-2.089, 0.034, 9.64], [-6.302, -0.038, 9.681], [-8.387, -8.387, 7.491], [-8.387, -4.193, 7.491], [-4.193, -8.387, 7.491], [-4.193, -4.193, 7.491], [-4.193, 0.0, 7.491], [0.0, 0.0, 7.491], [-6.29, -10.483, 7.491], [-6.29, -6.29, 7.491], [-10.483, -10.483, 7.491], [-2.097, -6.29, 7.491], [-2.097, -2.097, 7.491], [-6.29, -2.097, 7.491], [-6.29, -10.483, 5.516], [-6.29, -6.29, 5.516], [-10.483, -10.483, 5.516], [-10.483, -6.29, 5.516], [-2.096, -2.096, 5.516], [-6.29, -2.096, 5.516], [-8.387, -10.483, 5.502], [-8.387, -6.29, 5.502], [-4.194, -10.483, 5.502], [-4.194, -6.29, 5.502], [-4.194, -2.097, 5.502], [-8.387, -2.097, 5.502], [-6.29, -8.387, 5.5], [-6.29, -4.193, 5.5], [-10.483, -8.387, 5.5], [-2.097, -4.193, 5.5], [-2.097, -0.0, 5.5], [-6.29, -0.0, 5.5], [-12.901, -16.083, 15.017], [-15.162, -17.776, 14.946], [-17.427, -19.433, 15.002], [-11.546, -11.942, 14.971], [-13.745, -13.559, 14.95], [-16.003, -15.257, 14.974], [-18.244, -16.879, 14.983], [-12.076, -18.608, 15.0], [-14.33, -20.276, 14.976], [-12.393, -9.407, 15.015], [-14.62, -10.998, 14.311], [-16.856, -12.741, 15.002], [-10.644, -14.46, 14.216], [-15.464, -8.585, 15.008], [-9.328, -10.23, 14.947], [-11.358, -16.465, 17.092], [-13.626, -18.187, 17.096], [-15.866, -19.869, 17.094], [-10.01, -12.37, 17.075], [-12.226, -13.991, 17.092], [-14.454, -15.672, 17.098], [-16.683, -17.347, 17.103], [-18.935, -19.028, 17.104], [-8.608, -8.134, 17.103], [-10.837, -9.814, 17.094], [-13.078, -11.499, 17.097], [-15.283, -13.11, 17.064], [-17.526, -14.838, 17.097], [-13.934, -9.019, 17.086], [-16.158, -10.65, 17.095], [-12.926, -16.096, 19.315], [-15.162, -17.773, 19.315], [-17.399, -19.451, 19.315], [-11.528, -11.903, 19.315], [-13.764, -13.58, 19.315], [-16.001, -15.257, 19.315], [-18.237, -16.935, 19.315], [-12.087, -18.612, 19.315], [-14.324, -20.289, 19.315], [-12.367, -9.387, 19.315], [-14.603, -11.064, 19.315], [-16.84, -12.741, 19.315], [-10.689, -14.419, 19.315], [-15.442, -8.548, 19.315], [-9.292, -10.226, 19.315], [-11.388, -16.515, 21.538], [-13.625, -18.193, 21.538], [-15.861, -19.87, 21.538], [-9.99, -12.322, 21.538], [-12.227, -14.0, 21.538], [-14.463, -15.677, 21.538], [-16.7, -17.354, 21.538], [-18.936, -19.031, 21.538], [-8.593, -8.129, 21.538], [-10.829, -9.806, 21.538], [-13.066, -11.484, 21.538], [-15.302, -13.161, 21.538], [-17.538, -14.838, 21.538], [-13.904, -8.968, 21.538], [-16.141, -10.645, 21.538]]}, "notes_on_the_results": {"warnings": ["This interface has reacted: the film has pulled 2 O out of place, breaking each one's shortest bond to the ceramic. So these works are not those of an intact interface.", "The ceramic's top, from which the height is taken, is at its highest O, and 0.74 Å above the bare face's. Of the atoms in its outer 1 Å, 2 of 6 O have risen by 0.63 to 0.74 Å and 5 of 6 Ba have risen by 0.10 to 0.14 Å. The rest have kept their heights within 0.1 Å."]}, "run_times": ["search of a film's placings with PET-MAD (120 atoms): 105 s on 16 vCPUs (AMD EPYC).", "r²SCAN+rVV10 relaxation of a slab, 5 runs (60 to 120 atoms): 48 to 370 s each on 16 vCPUs (AMD EPYC).", "r²SCAN+rVV10 levels of a slab (120 atoms): 93 s on 16 vCPUs (AMD EPYC)."]}